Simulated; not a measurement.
{"formula": "Pr3Si2O8Cl", "space_group": "C2/c", "property": "band gap", "method": {"name": "HSE06, without phonons or spin–orbit coupling", "program": "our DFT code"}, "notes": ["Real 4f levels can lie within the gap, and absorb light below it.", "The remaining notes are on the crystal's structure and ground state.", "Pr is calculated as trivalent, with its 4f electrons held in the core, so their moment and levels are left out. Its PAW file is pslibrary's, regenerated with an added f projector that was set by agreement with VASP.", "Pr's filled 4f level can really lie above the anions' bands, and narrow the gap greatly. Pr₂O₃'s measured optical gap is 3.9 eV (quoted by Boust et al., arXiv:2110.00400), while in our test HSE06 gave 5.3 with Pr's 4f shell frozen."], "structure": {"cell": {"a": 14.268, "b": 6.477, "c": 8.834, "beta": 98.27}, "sites": [["Pr", "4e", 0, 0.071, 0.25], ["Pr", "8f", 0.1862, 0.3943, 0.672], ["Si", "8f", 0.1584, 0.0538, 0.0264], ["O", "8f", 0.0778, 0.1242, 0.5342], ["O", "8f", 0.1459, 0.2358, 0.1469], ["O", "8f", 0.1541, 0.1136, 0.8476], ["O", "8f", 0.239, 0.4416, 0.4192], ["Cl", "4e", 0, 0.5228, 0.25]], "relaxed_in": "r²SCAN", "starting_structure": "a calculated one from the Materials Project"}, "values": {"band_gap_eV": 6.77, "gap_type": "direct", "valence_top_at": "Γ", "conduction_bottom_at": "Γ", "least_direct_gap_eV": 6.77}, "ground_state": {"method": "r²SCAN", "program": "our DFT code", "energy_above_hull_meV_per_atom": 0, "band_gap_eV": 5.74, "magnetic_order_without_4f_moments": "none"}, "notes_on_the_results": {"on_the_method": {"known_error": "In our tests on 19 crystals other than halides to which it gave over 6 eV, HSE06 missed the measured gap, mostly an edge of absorption, by 0.65 eV on average, and was usually too narrow."}}, "run_times": {"this_property": ["Our DFT code, HSE06 single point with band energies (28 atoms, 18 k-points, bands at 5 k-points): 4.2 min on 16 vCPUs (AMD EPYC)."]}}